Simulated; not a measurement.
{"formula": "CsB3O5", "space_group": "P2_12_12_1", "property": "Bader charges", "method": {"name": "r²SCAN, with Bader's analysis of the density", "program": "our DFT code", "known_error": "In our tests on over 100 crystals, our DFT code's and VASP's mean charges of an element differed by 0.01 e in the median, and by about 0.3 e at most, in perchlorates, where our DFT code's match a calculation with all the electrons."}, "notes": ["A Bader charge is not an oxidation state: in a salt it's usually smaller, and in an alloy it also counts how the atoms share the space.", "Our own script averages the atoms' charges, and gives any maximum of the density on a bond between two like atoms of a non-metal or metalloid to those atoms.", "The remaining notes are on the crystal's structure and ground state.", "The gap in r²SCAN is typically 20 to 30% too narrow, by our tests."], "structure": {"cell": {"a": 6.047, "b": 8.48, "c": 9.599}, "sites": [["Cs", "4a", 0.0072, 0.2359, 0.1326], ["B", "4a", 0.0306, 0.9255, 0.8038], ["B", "4a", 0.071, 0.1472, 0.6445], ["B", "4a", 0.2364, 0.6275, 0.033], ["O", "4a", 0.0447, 0.7697, 0.7745], ["O", "4a", 0.0891, 0.5619, 0.944], ["O", "4a", 0.1277, 0.4804, 0.6026], ["O", "4a", 0.1682, 0.03, 0.7387], ["O", "4a", 0.2502, 0.2159, 0.5608]], "relaxed_in": "r²SCAN", "starting_structure": "a measured one from the Crystallography Open Database"}, "values": {"mean_charges_e": {"Cs": 0.91, "B": 2.43, "O": -1.64}, "mean_basin_volumes_Å3": {"Cs": 37.2, "B": 1.5, "O": 16.2}}, "ground_state": {"method": "r²SCAN", "program": "our DFT code", "energy_above_hull_meV_per_atom": 0, "magnetic_order": "none"}, "run_times": {"this_property": ["Our DFT code, r²SCAN single point with Bader charges (36 atoms, 72 k-points): 31 s on 16 vCPUs (AMD EPYC)."]}}